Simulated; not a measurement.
{"series": "Core levels after a step on several surfaces: SiH₂(NEt₂)₂ dissociates at its bond to NEt₂", "what_changes": "the surface", "about": "These values are gathered from the members' own records, and the series may have further members that aren't given here. A pair of members is compared in the methods that have both. The methods disagree on it if two put it in opposite orders, each by more than any stated margin, and it's otherwise too close to tell if one is within that margin. Signs are counted likewise. A percentage is null where the mean size is within the margin. Agreement between methods doesn't show that they're right.", "quantities": [{"quantity": "Si 2p3/2 binding energy from the clean face's vacuum level, in eV", "methods_and_checks": ["Plane-wave PAW DFT in VASP 6.6.1, as the difference of total energies with and without a core hole, corrected on a surface for the hole's periodic images. Each functional takes the same structure, which r²SCAN+rVV10 in our DFT code relaxed, mostly from a learned potential's proposal. Each element's binding energies are tied to one measured line, so the functionals' agreement on their size shows little, and it's their changes between members that test them. The runs have a frozen core, and on our test molecules r²SCAN's 2p shifts of Al, Si, P and S were on average 6 to 7% larger than all-electron PySCF's, by up to 0.6 eV, and some metals' were off by as large a share or more. A small shift whose initial- and final-state parts nearly cancel can be off by a larger one. A member with unlike atoms of an element gives the sort that its note names. Unless the quantity names an element, that atom can be of another element from one member to the next, as the one that binds comes first. Outside metals each face has its own zero, its vacuum level, so a change of binding energy between faces includes that of their potentials, and spectra wouldn't show it as it stands. Members can differ in their site and coverage, and their own records have the known errors."], "members": [{"member": "bare Ge(100), with buckled dimers (p(2×2))", "note": "2p3/2 of Si in C4H12NSi, bonded to 2 H and N, and to Ge of the surface; its sort is unchecked against measurements", "r²SCAN": 104.94, "HSE06": 104.92, "PBEsol": 104.92}, {"member": "bare monoclinic HfO₂(-111)", "note": "2p3/2 of Si in C4H12NSi, bonded to 2 H and N, and to O of the surface; its sort is unchecked against measurements", "r²SCAN": 106.85, "HSE06": 106.91, "PBEsol": 106.76}, {"member": "bare wurtzite ZnO(10-10)", "note": "2p3/2 of Si in C4H12NSi, bonded to 2 H and N, and to O of the surface; its sort is unchecked against measurements", "r²SCAN": 106.92, "HSE06": 107.0, "PBEsol": 106.78}], "agreement": {"margin": 0.1, "all methods": {"on_each_member's_sign": {"agree": 3, "disagree": 0}, "on_each_pair's_order": {"agree": 2, "disagree": 0, "too_close_to_tell": 1}}, "HSE06 against r²SCAN": {"on_each_member's_sign": {"agree": 3, "disagree": 0}, "on_each_pair's_order": {"agree": 2, "disagree": 0, "too_close_to_tell": 1}, "mean_difference": 0.04, "mean_absolute_difference_as_percent_of_the_mean_size": 0.1, "mean_absolute_difference_in_changes_between_members_as_percent_of_their_mean_size": 5.1}, "PBEsol against r²SCAN": {"on_each_member's_sign": {"agree": 3, "disagree": 0}, "on_each_pair's_order": {"agree": 2, "disagree": 0, "too_close_to_tell": 1}, "mean_difference": -0.0833, "mean_absolute_difference_as_percent_of_the_mean_size": 0.1, "mean_absolute_difference_in_changes_between_members_as_percent_of_their_mean_size": 6.1}}}, {"quantity": "N 1s binding energy from the clean face's vacuum level, in eV", "methods_and_checks": ["Plane-wave PAW DFT in VASP 6.6.1, as the difference of total energies with and without a core hole, corrected on a surface for the hole's periodic images. Each functional takes the same structure, which r²SCAN+rVV10 in our DFT code relaxed, mostly from a learned potential's proposal. Each element's binding energies are tied to one measured line, so the functionals' agreement on their size shows little, and it's their changes between members that test them. The runs have a frozen core, and on our test molecules r²SCAN's 2p shifts of Al, Si, P and S were on average 6 to 7% larger than all-electron PySCF's, by up to 0.6 eV, and some metals' were off by as large a share or more. A small shift whose initial- and final-state parts nearly cancel can be off by a larger one. A member with unlike atoms of an element gives the sort that its note names. Unless the quantity names an element, that atom can be of another element from one member to the next, as the one that binds comes first. Outside metals each face has its own zero, its vacuum level, so a change of binding energy between faces includes that of their potentials, and spectra wouldn't show it as it stands. Members can differ in their site and coverage, and their own records have the known errors."], "members": [{"member": "bare Ge(100), with buckled dimers (p(2×2))", "note": "1s of N in C4H10N, bonded to 2 C, and to Ge of the surface; its sort is unchecked against measurements", "r²SCAN": 402.45, "HSE06": 402.43, "PBEsol": 402.58}, {"member": "bare monoclinic HfO₂(-111)", "note": "1s of N in C4H10N, bonded to 2 C, and to Hf of the surface; its sort is unchecked against measurements", "r²SCAN": 401.91, "HSE06": 401.94, "PBEsol": 402.13}, {"member": "bare wurtzite ZnO(10-10)", "note": "1s of N in C4H10N, bonded to 2 C, and to 2 Zn of the surface; its sort is unchecked against measurements", "r²SCAN": 403.13, "HSE06": 403.15, "PBEsol": 403.35}], "agreement": {"margin": 0.1, "all methods": {"on_each_member's_sign": {"agree": 3, "disagree": 0}, "on_each_pair's_order": {"agree": 3, "disagree": 0}}, "HSE06 against r²SCAN": {"on_each_member's_sign": {"agree": 3, "disagree": 0}, "on_each_pair's_order": {"agree": 3, "disagree": 0}, "mean_difference": 0.01, "mean_absolute_difference_as_percent_of_the_mean_size": 0.0, "mean_absolute_difference_in_changes_between_members_as_percent_of_their_mean_size": 4.1}, "PBEsol against r²SCAN": {"on_each_member's_sign": {"agree": 3, "disagree": 0}, "on_each_pair's_order": {"agree": 3, "disagree": 0}, "mean_difference": 0.19, "mean_absolute_difference_as_percent_of_the_mean_size": 0.0, "mean_absolute_difference_in_changes_between_members_as_percent_of_their_mean_size": 7.4}}}, {"quantity": "C 1s binding energy from the clean face's vacuum level, in eV", "methods_and_checks": ["Plane-wave PAW DFT in VASP 6.6.1, as the difference of total energies with and without a core hole, corrected on a surface for the hole's periodic images. Each functional takes the same structure, which r²SCAN+rVV10 in our DFT code relaxed, mostly from a learned potential's proposal. Each element's binding energies are tied to one measured line, so the functionals' agreement on their size shows little, and it's their changes between members that test them. The runs have a frozen core, and on our test molecules r²SCAN's 2p shifts of Al, Si, P and S were on average 6 to 7% larger than all-electron PySCF's, by up to 0.6 eV, and some metals' were off by as large a share or more. A small shift whose initial- and final-state parts nearly cancel can be off by a larger one. A member with unlike atoms of an element gives the sort that its note names. Unless the quantity names an element, that atom can be of another element from one member to the next, as the one that binds comes first. Outside metals each face has its own zero, its vacuum level, so a change of binding energy between faces includes that of their potentials, and spectra wouldn't show it as it stands. Members can differ in their site and coverage, and their own records have the known errors."], "members": [{"member": "bare Ge(100), with buckled dimers (p(2×2))", "note": "1s of C in C4H10N, bonded to 2 H, N and C; its sort is unchecked against measurements", "r²SCAN": 290.17, "HSE06": 290.15, "PBEsol": 290.13}, {"member": "bare monoclinic HfO₂(-111)", "note": "1s of C in C4H10N, bonded to 2 H, N and C; its sort is unchecked against measurements", "r²SCAN": 289.83, "HSE06": 289.84, "PBEsol": 289.89}, {"member": "bare wurtzite ZnO(10-10)", "note": "1s of C in C4H10N, bonded to 2 H, N and C; its sort is unchecked against measurements", "r²SCAN": 290.19, "HSE06": 290.22, "PBEsol": 290.21}], "agreement": {"margin": 0.1, "all methods": {"on_each_member's_sign": {"agree": 3, "disagree": 0}, "on_each_pair's_order": {"agree": 2, "disagree": 0, "too_close_to_tell": 1}}, "HSE06 against r²SCAN": {"on_each_member's_sign": {"agree": 3, "disagree": 0}, "on_each_pair's_order": {"agree": 2, "disagree": 0, "too_close_to_tell": 1}, "mean_difference": 0.00667, "mean_absolute_difference_as_percent_of_the_mean_size": 0.0, "mean_absolute_difference_in_changes_between_members_as_percent_of_their_mean_size": 13.9}, "PBEsol against r²SCAN": {"on_each_member's_sign": {"agree": 3, "disagree": 0}, "on_each_pair's_order": {"agree": 2, "disagree": 0, "too_close_to_tell": 1}, "mean_difference": 0.0133, "mean_absolute_difference_as_percent_of_the_mean_size": 0.0, "mean_absolute_difference_in_changes_between_members_as_percent_of_their_mean_size": 27.8}}}, {"quantity": "shift from the substrate's own line, of a surface atom that the species has changed, in eV", "methods_and_checks": ["Plane-wave PAW DFT in VASP 6.6.1, as the difference of total energies with and without a core hole, corrected on a surface for the hole's periodic images. Each functional takes the same structure, which r²SCAN+rVV10 in our DFT code relaxed, mostly from a learned potential's proposal. Each element's binding energies are tied to one measured line, so the functionals' agreement on their size shows little, and it's their changes between members that test them. The runs have a frozen core, and on our test molecules r²SCAN's 2p shifts of Al, Si, P and S were on average 6 to 7% larger than all-electron PySCF's, by up to 0.6 eV, and some metals' were off by as large a share or more. A small shift whose initial- and final-state parts nearly cancel can be off by a larger one. A member with unlike atoms of an element gives the sort that its note names. Unless the quantity names an element, that atom can be of another element from one member to the next, as the one that binds comes first. Outside metals each face has its own zero, its vacuum level, so a change of binding energy between faces includes that of their potentials, and spectra wouldn't show it as it stands. Members can differ in their site and coverage, and their own records have the known errors."], "members": [{"member": "bare Ge(100), with buckled dimers (p(2×2))", "note": "3d5/2 of surface Ge bonded to 3 Ge, and to N of the species; its sort is unchecked against measurements", "r²SCAN": 0.31, "HSE06": 0.33, "PBEsol": 0.27}, {"member": "bare TiN(100)", "note": "2p3/2 of surface Ti bonded to 5 N, and to N of the species; its own record has a doubt; its sort is unchecked against measurements", "r²SCAN": 0.05, "RPBE": 0.02, "PBEsol": 0.03}, {"member": "bare monoclinic HfO₂(-111)", "note": "4f7/2 of surface Hf bonded to 6 O, and to N of the species; the mean of 1 at -0.35 and 1 at 0.31 in r²SCAN; its sort is unchecked against measurements", "r²SCAN": -0.02, "HSE06": 0.01, "PBEsol": -0.03}, {"member": "bare wurtzite ZnO(10-10)", "note": "2p3/2 of surface Zn bonded to 3 O, and to N of the species; the mean of 2 at -0.02 and 1 at 0.92 in r²SCAN; its sort is unchecked against measurements", "r²SCAN": 0.3, "HSE06": 0.3, "PBEsol": 0.28}], "agreement": {"margin": 0.1, "all methods": {"on_each_member's_sign": {"agree": 2, "disagree": 0, "too_close_to_tell": 2}, "on_each_pair's_order": {"agree": 4, "disagree": 0, "too_close_to_tell": 2}}, "PBEsol against r²SCAN": {"on_each_member's_sign": {"agree": 2, "disagree": 0, "too_close_to_tell": 2}, "on_each_pair's_order": {"agree": 4, "disagree": 0, "too_close_to_tell": 2}, "mean_difference": -0.0225, "mean_absolute_difference_as_percent_of_the_mean_size": 13.2, "mean_absolute_difference_in_changes_between_members_as_percent_of_their_mean_size": 7.3}, "HSE06 against r²SCAN": {"on_each_member's_sign": {"agree": 2, "disagree": 0, "too_close_to_tell": 1}, "on_each_pair's_order": {"agree": 2, "disagree": 0, "too_close_to_tell": 1}, "mean_difference": 0.0167, "mean_absolute_difference_as_percent_of_the_mean_size": 7.9, "mean_absolute_difference_in_changes_between_members_as_percent_of_their_mean_size": 9.1}}}]}